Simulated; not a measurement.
{"formula": "Sr5(AsO4)3F", "space_group": "P6_3/m", "property": "electronic permittivity and Born charges", "method": {"name": "HSE06 perturbation theory, with the ions held, on the structure from r²SCAN", "program": "dft", "known_error": "In our tests of HSE06 on 19 crystals without moments, the electronic permittivity was typically 2% from the measured one, and at worst 35% too low."}, "notes": ["The indices and the reflectance, at normal incidence, hold well below the gap and above the vibrations, and the polarisability is by Clausius and Mossotti's relation. A single permittivity is a mean over directions, and the single index and the reflectance follow from the mean electronic permittivity. The principal indices are listed lowest first, and the birefringence is their spread.", "Tensors have x along a and y in the plane of a and b, and a Born tensor is that of the atom at its site's listed position, with a row for each direction of the field. An element's sites are numbered in the structure's order.", "The structure's stability wasn't tested in HSE06.", "The remaining notes are on the crystal's structure and ground state.", "The gap in r²SCAN is typically 20 to 30% too narrow, by our tests."], "structure": {"cell": {"a": 10, "c": 7.423}, "sites": [["Sr", "4f", "1/3", "2/3", 0.0008], ["Sr", "6h", 0.0104, 0.25, 0.25], ["As", "6h", 0.3997, 0.3684, 0.25], ["O", "6h", 0.1624, 0.6776, 0.25], ["O", "6h", 0.5299, 0.1251, 0.25], ["O", "12i", 0.0914, 0.3433, 0.5675], ["F", "2a", 0, 0, 0.25]], "relaxed_in": "r²SCAN", "starting_structure": "a measured one from the Crystallography Open Database"}, "values": {"electronic_permittivity": 2.77, "refractive_index": 1.66, "principal_refractive_indices": [1.662, 1.665, 1.665], "birefringence": 0.004, "reflectance_below_the_gap": 0.062, "electronic_polarisability_Å3_per_formula_unit": 28.5, "electronic_permittivity_tensor": [[2.77, 0, 0], [0, 2.77, 0], [0, 0, 2.76]], "born_charges_e": [{"site": "Sr1", "mean": 2.47, "tensor": [[2.4, -0.1, 0], [0.1, 2.4, 0], [0, 0, 2.62]]}, {"site": "Sr2", "mean": 2.53, "tensor": [[2.63, 0.12, 0], [0.06, 2.42, 0], [0, 0, 2.54]]}, {"site": "As", "mean": 3.17, "tensor": [[3.39, -0.23, 0], [-0.28, 3.06, 0], [0, 0, 3.06]]}, {"site": "O1", "mean": -1.8, "tensor": [[-2.41, -0.37, 0], [-0.39, -1.5, 0], [0, 0, -1.49]]}, {"site": "O2", "mean": -1.7, "tensor": [[-2.01, 0.29, 0], [0.27, -1.73, 0], [0, 0, -1.36]]}, {"site": "O3", "mean": -1.71, "tensor": [[-1.61, 0.04, 0.2], [0.08, -1.38, -0.24], [0.23, -0.25, -2.12]]}, {"site": "F", "mean": -1.31, "tensor": [[-1.59, 0.05, 0], [-0.05, -1.59, 0], [0, 0, -0.74]]}]}, "ground_state": {"method": "r²SCAN", "program": "dft", "energy_above_hull_meV_per_atom": 0, "magnetic_order": "none"}, "run_times": {"this_property": ["HSE06 single point (42 atoms, 2×2×2 k-mesh): 27 s on 16 vCPUs (AMD EPYC).", "HSE06 DFPT permittivity and Born charges with their ground state (42 atoms, 2×2×2 k-mesh, further k-points of its own for the field's response): 1.8 min on 32 vCPUs (AMD EPYC).", "Together these used 65 vCPU-minutes."]}}